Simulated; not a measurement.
{"formula": "CaAuZn2Ge", "space_group": "I4mm", "property": "relaxed structure and formation energy", "method": {"name": "r²SCAN", "program": "our DFT code", "known_error": "On alloys and other crystals with few anions or none in our tests, it missed measured formation enthalpies by 0.05 eV per atom and volumes by 1.5% on average. Its competing phases and elements may have used any of our builds. Put on one zero, their energies agreed within 0.13 meV per atom in nine of ten, but about one magnetic run in fifty ended in another state."}, "notes": ["A learned potential took the relaxation's first steps, and DFT finished it. No distortion of lower symmetry was looked for, except any that an order of spins or orbitals brings, so the crystal may be unstable against one.", "The values with spin–orbit coupling rest on a further run, with no atom moved. All the others leave it out. In our tests on six compounds, our DFT code and VASP differed by 0.01 eV per atom on average in the coupling's effect on the formation energy.", "The hull is built from a list of measured and predicted phases of these elements, in the same method. Most of those were relaxed by a learned potential and then loosely by DFT, which in a few left the potential's cell as it was.", "In our tests the cohesive energies of 22 transition metals missed by 0.4 eV per atom on average, and a compound carries its elements' errors in proportion.", "The states at the Fermi level are averaged over about 0.1 eV.", "The formation energy is relative to fcc Ca, fcc Au, hcp Zn and diamond Ge.", "Our list of phases has no other structure of this formula, so none was compared."], "structure": {"cell": {"a": 4.164, "c": 11.115}, "sites": [["Ca", "2a", 0, 0, 0], ["Au", "2a", 0, 0, 0.3836], ["Zn", "4b", 0, 0.5, 0.2409], ["Ge", "2a", 0, 0, 0.6112]], "relaxed_in": "r²SCAN", "before_relaxation": {"source": "a guess, made by putting other elements into another crystal's structure, and relaxing or resizing it with learned potentials", "space_group": "I4mm", "cell": {"a": 4.121, "c": 11.379}, "sites": [["Ca", "2a", 0, 0, 0], ["Au", "2a", 0, 0, 0.3831], ["Zn", "4b", 0, 0.5, 0.2377], ["Ge", "2a", 0, 0, 0.6082]]}}, "values": {"formation_energy_eV_per_atom": -0.513, "energy_above_hull_meV_per_atom": 0, "cohesive_energy_eV_per_atom": 2.98, "band_gap_eV": 0.0, "states_at_fermi_level_per_eV_per_atom": 0.28, "unenhanced_sommerfeld_coefficient_mJ_per_K2_per_mol_of_atoms": 0.67, "density_g_per_cm3": 7.59, "volume_Å3_per_atom": 19.28, "magnetic_order": "none", "formation_energy_with_spin_orbit_eV_per_atom": -0.523, "band_gap_with_spin_orbit_eV": 0.0, "states_at_fermi_level_with_spin_orbit_per_eV_per_atom": 0.29, "dimensions_of_bonding": 3, "is_polar": true, "nearest_neighbours_Å": {"Au–Ge": 2.53, "Zn–Ge": 2.53, "Ca–Ge": 3.19}, "neighbours": {"Ca": "4 Ge at 3.19 Å, 4 Au at 3.22 Å and 8 Zn (4 at 3.39 and 4 at 3.55 Å)", "Au": "1 Ge at 2.53 Å, 4 Zn at 2.62 Å and 4 Ca at 3.22 Å", "Zn": "2 Ge at 2.53 Å, 2 Au at 2.62 Å, 4 Zn at 2.94 Å and 4 Ca (2 at 3.39 and 2 at 3.55 Å)", "Ge": "1 Au at 2.53 Å, 4 Zn at 2.53 Å and 4 Ca at 3.19 Å"}, "lowest_mixture_of_other_formulas": [{"formula": "CaAuGe", "space_group": "Pnma", "share_of_atoms": 0.47, "formation_energy_eV_per_atom": -0.788, "structure_is_from": "the Materials Project"}, {"formula": "Ca4Zn51", "space_group": "R-3", "share_of_atoms": 0.198, "formation_energy_eV_per_atom": -0.196, "structure_is_from": "the Materials Project"}, {"formula": "AuZn3", "space_group": "Pm-3n", "share_of_atoms": 0.173, "formation_energy_eV_per_atom": -0.18, "structure_is_from": "the Materials Project"}, {"formula": "Ca2Zn6Ge3", "space_group": "P-62m", "share_of_atoms": 0.159, "formation_energy_eV_per_atom": -0.373, "structure_is_from": "OQMD"}], "energy_above_that_mixture_meV_per_atom": -13}, "notes_on_the_results": {"notes": ["The relaxed crystal is itself among the listed phases, one built by analogy with a form of SrAuZn₂Ge.", "No lower state came from starting with parallel spins."]}, "run_times": {"relaxation_and_ground_state": ["The learned potential PET-MAD, first guess at the structure, which DFT may not use (5 atoms): 13 s on 4 vCPUs (AMD EPYC).", "Our DFT code, r²SCAN single point, 5 runs (5 atoms): from 8 s (100 k-points, spin-polarised) to 17 s (864 k-points) on 4 vCPUs (Intel Xeon), summing to 63 s.", "Our DFT code, r²SCAN relaxation, 2 runs (5 atoms): 24 s (400 k-points, 8 steps) and 27 s (864 k-points, 6 steps) on 4 vCPUs (Intel Xeon).", "Our DFT code, r²SCAN single point with band energies (5 atoms, 512 k-points, bands at 187 k-points): 25 s on 4 vCPUs (Intel Xeon).", "Our DFT code, r²SCAN single point with density of states (5 atoms, 243 k-points, 1,944-point k-mesh for the density of states): 36 s on 4 vCPUs (Intel Xeon).", "Our DFT code, r²SCAN+SOC single point with density of states (5 atoms, 243 k-points, 1,944-point k-mesh for the density of states): 39 s on 16 vCPUs (Intel Xeon).", "Together these used 23 vCPU-minutes."]}}